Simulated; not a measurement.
{"formula": "Ba5Y8Mn4O21", "space_group": "I4/m", "property": "electric field gradients and quadrupole couplings", "method": {"name": "r²SCAN+U (U = 1.7 eV on Mn)", "program": "dft", "known_error": "In our tests on 74 crystals, none a known magnet or with a U, 83 quadrupole couplings lay typically 10% from the measured ones, but small ones can be far off, and in four salts with nearly degenerate d orbitals Fe's Mössbauer splittings were mostly 1.6 to 3 times too large."}, "notes": ["The gradients are for atoms at rest. Vzz is the tensor's principal value of largest size. A coupling is the size of eQVzz/h, for the isotope's tabulated quadrupole moment Q (Stone, IAEA, INDC(NDS)-0833, 2021). A site's number counts its element's sites in the structure's order.", "The gradients are those of the magnetic state, whose order, uneven filling of the orbitals or slight distortion can give a site a gradient or an asymmetry that the structure's symmetry forbids. Where it makes a site's atoms differ, the largest is given. An NQR line leaves out the hyperfine field of that order, which would split it.", "The remaining notes are on the crystal's structure and ground state.", "In our tests on oxides of divalent Mn or Ni, the gap in r²SCAN with a U was mostly too narrow, by up to 1.8 eV.", "r²SCAN+U can choose the wrong magnetic order, or give one to a crystal that really has none."], "caution": "Some of these results are doubtful; see the notes after them.", "values": {"sites": {"Ba1": {"Vzz_1e21_V_per_m2": -7.86, "asymmetry": 0.0, "isotope": "137Ba", "quadrupole_coupling_size_MHz": 44.9, "highest_NQR_line_MHz": 22.4}, "Ba2": {"Vzz_1e21_V_per_m2": 6.4, "asymmetry": 0.34, "isotope": "137Ba", "quadrupole_coupling_size_MHz": 36.5, "highest_NQR_line_MHz": 18.6}, "Y1": {"Vzz_1e21_V_per_m2": 3.71, "asymmetry": 0.14}, "Y2": {"Vzz_1e21_V_per_m2": -3.71, "asymmetry": 1.0}, "Mn": {"Vzz_1e21_V_per_m2": 4.49, "asymmetry": 0.18, "Vzz_axis": "at right angles to c", "isotope": "55Mn", "quadrupole_coupling_size_MHz": 35.9, "highest_NQR_line_MHz": 10.7}, "O1": {"Vzz_1e21_V_per_m2": -0.4, "asymmetry": 0.0, "isotope": "17O", "quadrupole_coupling_size_MHz": 0.247, "highest_NQR_line_MHz": 0.074}, "O2": {"Vzz_1e21_V_per_m2": 1.0, "asymmetry": 0.57, "isotope": "17O", "quadrupole_coupling_size_MHz": 0.621, "highest_NQR_line_MHz": 0.176}, "O3": {"Vzz_1e21_V_per_m2": -1.05, "asymmetry": 0.25, "isotope": "17O", "quadrupole_coupling_size_MHz": 0.649, "highest_NQR_line_MHz": 0.192}, "O4": {"Vzz_1e21_V_per_m2": -1.16, "asymmetry": 0.77, "isotope": "17O", "quadrupole_coupling_size_MHz": 0.717, "highest_NQR_line_MHz": 0.197}}}, "structure": {"cell": {"a": 13.876, "c": 5.751}, "sites": [["Ba", "2a", 0, 0, 0], ["Ba", "8h", 0.139, 0.4657, 0], ["Y", "8h", 0.1696, 0.7519, 0], ["Y", "8h", 0.3582, 0.5889, 0], ["Mn", "8h", 0.0402, 0.2492, 0], ["O", "2b", 0, 0, 0.5], ["O", "8h", 0.038, 0.6269, 0], ["O", "16i", 0.0485, 0.8222, 0.2511], ["O", "16i", 0.1489, 0.2574, 0.2507]], "relaxed_in": "r²SCAN+U (U = 1.7 eV on Mn)", "starting_structure": "a calculated one from the Materials Project"}, "ground_state": {"method": "r²SCAN+U", "program": "dft", "energy_above_hull_meV_per_atom": 0, "magnetic_order": "antiferromagnetic"}, "notes_on_the_results": {"notes": ["By Löwdin's projections, Mn's d orbitals hold 5.27 electrons, and dxy + dx²−y² − (dxz + dyz)/2 − dz² is +0.05, with z along the axis of Vzz. These counts move charge from anions to cations, so they compare only between sites with like neighbours, and to about 0.03 electron. A positive imbalance makes Vzz more positive, but uneven p orbitals, which aren't counted, often outweigh it.", "Where the asymmetry is near 1, Vzz's sign and axis say little.", "The remaining notes are on the crystal's structure and ground state.", "In rougher runs, whose k-points may differ, another magnetic order has nearly the lowest one's energy, and a gap in r²SCAN+U that is about 0.3 eV narrower."]}, "run_times": {"this_property": ["r²SCAN+U single point with electric field gradients (76 atoms, 48 k-points, spin-polarised): 7.0 min on 16 vCPUs (AMD EPYC).", "r²SCAN+U single point (76 atoms, 48 k-points, spin-polarised): 4.3 min on 32 vCPUs (Intel Xeon).", "Together these used 4.2 vCPU-hours."]}}